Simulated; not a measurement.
{"formula": "Ba2Ta2O7", "space_group": "Cmcm", "property": "refractive index and optical absorption", "method": {"name": "r²SCAN by independent particles, moved to HSE06's gap, without excitons, local fields, phonons or spin–orbit coupling", "program": "our DFT code", "known_error": "In our tests on 54 crystals with direct gaps over 1.2 eV, it missed the refractive index measured below the gap by 3% on average, while Abbe numbers were about a quarter too high, and absorption near the edge was often only half the measured."}, "notes": ["The onsets share the error of HSE06's gap. In our tests on 35 oxides of early transition metals to which it gave over 4 eV, HSE06's gap was always wider than the measured one, mostly an edge of absorption, by 1.0 eV on average.", "The remaining notes are on the crystal's structure and ground state.", "In a wide-gap oxide of Ti, V, Nb, Ta, Mo or W, the gap in r²SCAN is typically 0 to 15% below the measured edge of absorption, by our tests."], "caution": "Some of these results are doubtful; see the notes after them.", "values": {"refractive_index_at_long_wavelengths": 2.04, "electronic_permittivity": 4.16, "refractive_index_at_589_nm": 2.09, "refractive_index_at_589_nm_by_polarisation": {"along a": 2.07, "along b": 2.05, "along c": 2.13}, "birefringence_at_long_wavelengths": 0.071, "birefringence_at_589_nm": 0.077, "abbe_number": 33, "onset_of_direct_absorption_at_1_per_μm_eV": 4.99, "onset_above_band_gap_eV": 0.56, "onset_of_direct_absorption_at_10_per_μm_eV": 5.29, "direct_absorption_at_589_nm_per_μm": 0, "efficiency_of_an_ideal_solar_cell_0.5_μm_thick_by_direct_absorption_percent": 0.0}, "structure": {"cell": {"a": 4.042, "b": 27.36, "c": 5.882}, "sites": [["Ba", "4c", 0, 0.2963, 0.25], ["Ba", "4c", 0, 0.5528, 0.25], ["Ta", "4c", 0, 0.1615, 0.25], ["Ta", "4c", 0, 0.9436, 0.25], ["O", "4a", 0, 0, 0], ["O", "4c", 0, 0.4501, 0.25], ["O", "4c", 0, 0.6519, 0.25], ["O", "8f", 0, 0.1012, 0.5023], ["O", "8f", 0, 0.2071, 0.0219]], "relaxed_in": "r²SCAN", "starting_structure": "a calculated one from the Materials Project"}, "ground_state": {"method": "r²SCAN", "program": "our DFT code", "energy_above_hull_meV_per_atom": 14, "magnetic_order": "none"}, "notes_on_the_results": {"notes": ["Every transition is moved up by 0.96 eV, which makes the least direct gap 4.42 eV, as in HSE06. That is also its band gap.", "The transition across r²SCAN's least direct gap, at Γ, is weak: its Kane energy 2|p|²/m is 0.01 eV, as a mean over polarisations (0.04 along a, 0.00 along b and 0.00 along c). The first transition at that point whose mean Kane energy is 1 eV or more lies 0.58 eV higher.", "Direct absorption that is under 1 per μm, but can still matter in a thick piece, begins at the least direct gap of 4.42 eV.", "Some polarisation reaches 1 per μm at 4.97 eV, and at 5.08 eV all of them do, a spread of 0.11 eV. By axis, it is first reached at 4.98 eV along a, 5.08 eV along b and 4.97 eV along c.", "Up to 11 eV, the mean ε₂, smoothed, has a peak of 6.4 at 7.2 eV.", "Spin–orbit coupling, which is left out, narrows the least direct gap by 0.07 eV, and may move the onsets by as much.", "The remaining notes are on the crystal's structure and ground state.", "Only estimates put some other structures of this formula higher, so one may still be lower. They rest partly on a stored DFT result in VASP's r²SCAN, shifted by a fit to the scale of our DFT code's r²SCAN, and partly on a structure that a learned potential relaxed, and DFT didn't."]}, "run_times": {"this_property": ["Our DFT code, HSE06 single point with band energies (22 atoms, 36 k-points, bands at 3 k-points): 70 s on 16 vCPUs (AMD EPYC).", "Our DFT code, r²SCAN single point with independent-particle optics, 2 runs (22 atoms, 80 k-points): 36 s (1 k-point for the optics, 76 empty bands) and 36 min (109 empty bands) on 4 vCPUs (AMD EPYC).", "Together these used 2.7 vCPU-hours."]}}